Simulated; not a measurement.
{"formula": "HfReSi", "space_group": "P-62m", "property": "orbital make-up of the electronic states", "method": {"name": "r²SCAN, with Löwdin's projections of the states", "program": "our DFT code", "known_error": "In our tests on 61 crystals, our DFT code and VASP agreed within 0.05 eV on a centre and 1 point on a share nine times in ten, but another choice of orbitals often changes a share by 10 to 60% of itself, and typically moves a centre by 0.1 eV, or by 0.3 for an early metal's d and 0.7 for a metal's p."}, "notes": ["Our DFT code projects the states on free atoms' orbitals, made orthogonal by Löwdin's method, and our own script averages over energy, so counts and shares are approximate.", "A shell's centre is the mean energy of the middle 80% of its filled states, over all its element's atoms, and its marks are the means around their 10% and 90% points. Its count includes its share of the bonds, so a formally empty shell has one too.", "Energies are from the Fermi level, and states are counted down to −12 eV, or −17 for Hf 5d and Si 3p. A shell may have gaps between its marks, so its centre is a mean and needn't be a level. Weight in a distant band can pull a mark far out, and the centre too.", "Densities of states are of both spins, and are converged to about 5%, except beside narrow peaks and in dips. Those at the Fermi level are averaged over about 0.1 eV, so beside a steep edge they take in its tail.", "The rest of the states lies in shells that aren't named, such as most elements' outer s, or in no orbital, as between the atoms. Most metals' empty p shells aren't projected on, so their neighbours' counts and shares take in part of that weight.", "These states are calculated without spin–orbit coupling, which would split Hf 5d and Re 5d."], "values": {"filled_shells": {"Hf 5d": {"electrons_per_atom": 3.2, "centre_eV": -2.81, "lower_mark_eV": -7.0, "upper_mark_eV": -0.8}, "Re 5d": {"electrons_per_atom": 6.2, "centre_eV": -2.43, "lower_mark_eV": -5.3, "upper_mark_eV": -0.7}, "Si 3p": {"electrons_per_atom": 2.9, "centre_eV": -3.85, "lower_mark_eV": -6.3, "upper_mark_eV": -1.4}}, "states_at_the_fermi_level_per_eV_per_atom": 0.22, "mean_states_per_eV_per_atom_in_ranges_from_the_fermi_level": {"−1.5 to 0 eV": 0.67, "−0.3 to 0 eV": 0.31, "0 to 0.3 eV": 0.17, "0 to 1.5 eV": 0.17}, "shares_at_the_fermi_level_percent": {"Re 5d": 52, "Hf 5d": 30, "Si 3p": 10, "the rest": 8}, "states_at_the_fermi_level_per_eV_per_atom_of_its_element": {"Hf 5d": 0.2, "Re 5d": 0.35, "Si 3p": 0.064}}, "structure": {"cell": {"a": 6.936, "c": 3.382}, "sites": [["Hf", "3f", 0.4027, 0, 0], ["Re", "3g", 0.7445, 0, 0.5], ["Si", "1a", 0, 0, 0], ["Si", "2d", "1/3", "2/3", 0.5]], "relaxed_in": "r²SCAN", "starting_structure": "a calculated one from the Materials Project"}, "ground_state": {"method": "r²SCAN", "program": "our DFT code", "energy_above_hull_meV_per_atom": 0, "magnetic_order": "none"}, "notes_on_the_results": {"notes": ["Within 1.5 eV of the Fermi level the density of states, per eV and atom and averaged over about 0.1 eV, is highest (1.12) at −0.75 eV. It stays above half of that from −1.38 to −0.48 eV. Within 1.5 eV of the Fermi level it is lowest (0.082) at +0.70 eV."]}, "run_times": {"this_property": ["Our DFT code, r²SCAN single point with density of states (9 atoms, 396 k-points, 2,299-point k-mesh for the density of states): 64 s on 4 vCPUs (AMD EPYC)."]}}